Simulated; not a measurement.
{"formula": "Sc6TeO12", "space_group": "R-3", "property": "point defect", "of": {"defect": "Te vacancy"}, "method": {"name": "r²SCAN supercell at one k-point, searched from several starting structures in PBEsol, corrected for its size, and set against HSE06's band edges", "program": "VASP 6.6.1, with our DFT code for the band edges and the permittivity, and pydefect 0.10.1 for the correction", "known_error": "This sort of defect wasn't checked systematically, but donors' levels deeper than 0.1 eV were 0.4 eV from measured ones on average, and anion vacancies' 0.6 eV, and localised holes were up to 0.8 eV too deep; formation energies were 0.5 eV off for Schottky and Frenkel pairs, nearly all in halides, and a like calculation of neutral oxygen vacancies was 0.8 eV off."}, "notes": ["Charges from +4 to −6 were calculated, in a supercell of 114 atoms whose images lie 11.1 Å apart. There, at one mean-value k-point, away from Γ, VASP relaxed 91 defect structures with PBEsol, and then, with r²SCAN, the best at each charge that the defect held. A relaxation stops, often at its first step in the second functional, once it is predicted to gain under 4 meV more in the first or 8 meV in the second, and that gain is counted. One that runs out of steps may have up to 50 meV left. The size correction (after Kumagai and Oba) uses a static permittivity of 17.1 to 18.2 by axis.", "The remaining notes are on the crystal's structure and ground state.", "The gap in r²SCAN is typically 20 to 30% too narrow, by our tests."], "caution": "Some of these results are doubtful; see the notes after them.", "values": {"host_band_gap_eV": 5.4, "stable_charges": [4, 3, 2, 1, 0, -1, -2, -5, -6], "further_charges_may_be_stable": true, "transition_levels": [{"charges": "+4/+3", "above_valence_band_eV": 0.88, "below_conduction_band_eV": 4.52}, {"charges": "+3/+2", "above_valence_band_eV": 1.68, "below_conduction_band_eV": 3.72}, {"charges": "+2/+1", "above_valence_band_eV": 1.77, "below_conduction_band_eV": 3.63}, {"charges": "+1/0", "above_valence_band_eV": 1.98, "below_conduction_band_eV": 3.43}, {"charges": "0/-1", "above_valence_band_eV": 1.99, "below_conduction_band_eV": 3.41}, {"charges": "-1/-2", "above_valence_band_eV": 2.28, "below_conduction_band_eV": 3.12}, {"charges": "-2/-5", "above_valence_band_eV": 2.72, "below_conduction_band_eV": 2.68}, {"charges": "-5/-6", "above_valence_band_eV": 2.89, "below_conduction_band_eV": 2.51, "kind": "hole localised at the defect"}], "formation_energy_with_fermi_level_at_valence_band_top_eV": {"+4": 2.92, "+3": 3.8, "+2": 5.48, "+1": 7.25, "0": 9.23, "-1": 11.22, "-2": 13.5, "-3": 16.44, "-4": 19.1, "-5": 21.66, "-6": 24.55}, "formation_energy_with_fermi_level_in_mid_gap_eV": 8.09, "growth_for_these_energies": {"favours_the_defect": "most", "chemical_potentials_from_elements_at_0_K_eV": {"Te": -2.11}, "in_equilibrium_with": ["O₂ gas at 1000 K and 1 bar", "solid Sc₂O₃ from the Materials Project"]}, "opposite_growth": {"chemical_potentials_from_elements_at_0_K_eV": {"Te": 0.0}, "in_equilibrium_with": ["elemental Te"], "adds_to_formation_energy_eV": 2.11}, "unpaired_electrons": {"+4": 0, "+3": 1, "+2": 0, "+1": 1, "0": 0, "-1": 1, "-2": 0, "-5": 1, "-6": 0}, "capture_of_a_carrier": {"charge_before": -5, "captures": "electron", "zero_phonon_line_eV": 2.51, "relaxation_energy_eV": 1.17, "mean_phonon_energy_meV": 57, "huang_rhys_factor": 20.5, "classical_barrier_to_nonradiative_capture_eV": 0.38, "emission_peak_if_radiative_eV": 1.34, "emission_width_at_300_K_eV": 0.68}}, "structure": {"cell": {"a": 9.253, "c": 8.734}, "sites": [["Sc", "18f", 0.0342, 0.2491, 0.64], ["Te", "3a", 0, 0, 0], ["O", "18f", 0.0252, 0.2182, 0.3959], ["O", "18f", 0.0286, 0.1881, 0.8821]], "relaxed_in": "r²SCAN", "starting_structure": "a calculated one from the Materials Cloud three-dimensional crystals database, as copied in the data set Massive Atomic Diversity"}, "ground_state": {"method": "r²SCAN", "program": "our DFT code", "energy_above_hull_meV_per_atom": 0, "magnetic_order": "none"}, "notes_on_the_results": {"notes": ["Aligned by the mean electrostatic potential, HSE06's valence-band top lies 0.71 eV below r²SCAN's, and its conduction-band bottom 0.44 eV above r²SCAN's, whose gap is 4.26 eV with the supercell's settings. These values leave out spin–orbit coupling, which hardly changes the ground state's gap. Unless it is said below, a deep level stays put while those edges move, so its depth changes by that edge's shift.", "The level (−2/−5) takes more than one electron at once (negative U), and there the charge −3 lies 0.22 eV higher and −4 lies 0.16 eV higher. At the level (−5/−6) the hole is localised on a single O (one with 3 Sc neighbours). Its energy is taken from the orbital that it empties, in the distorted cell with that orbital filled, since r²SCAN would spread it out, and moves with the valence-band top from r²SCAN to HSE06.", "At a charge of −6, its 6 nearest O (at first 1.92 Å away) move about 0.35 Å outwards. At a charge of −2, one O atom nearby moves 1.4 Å towards the site, and then has 2 O at 1.44 to 1.49 Å. At a charge of −1, with one unpaired electron and 73% of the atoms' spin on two O, one O atom nearby moves 1.9 Å, into the empty site, and then has 2 O at 1.41 to 1.45 Å. At a charge of 0, one O atom nearby moves 1.6 Å towards the site, and then has 2 O at 1.45 to 1.48 Å, while one other O atom moves 1.6 Å, and 5 atoms have between them formed 3 O–O bonds of 1.45 to 1.48 Å. At a charge of +1, with one unpaired electron and 72% of the atoms' spin on three O, one O atom nearby moves 1.5 Å, and then has 1 O at 1.42 Å, while one other O atom moves 1.4 Å, and 5 atoms have between them formed 3 O–O bonds of 1.41 Å. At a charge of −5 the defect has the localised hole. 73% of its orbital is on one O. The O's 3 bonds to Sc, of 1.97 to 2.15 Å, lengthen by between 0.10 and 0.21 Å.", "At a charge of −4 it or the atoms near it can rearrange, but the best such structure that was found misses being stable by 0.16 eV where it comes nearest: its 6 nearest O (at first 1.92 Å away) move by up to 0.4 Å outwards and 0.3 Å inwards, and two O have formed a bond of 1.49 Å.", "At a charge of −5 the defect can capture an electron from the conduction-band bottom, which frees 2.51 eV. The atoms then move, by 2.0 amu^½ Å in mass-weighted distance, and give 1.17 eV to phonons, so the emission peaks at 1.34 eV. Of that relaxation, 0.31 eV is the correction for the cell's size, mostly for the ions' polarisation beyond it. The motion and its forces are only those within the cell. By the forces that set off that motion, the phonons' mean energy is 57 meV, and so the Huang–Rhys factor is 20. That makes the band 0.61 eV wide at half its height in the cold, and 0.68 eV at 300 K. The two states' parabolas cross 0.38 eV up, which is the classical barrier to capture without light. Any error in HSE06's gap passes into these energies. Stiff modes rule the phonons' mean energy, so the Huang–Rhys factor is a lower bound. The electron is taken from its band's edge, though by this method it first traps itself in this crystal, by 1.17 eV, which would lower the zero-phonon line by as much. In our tests in GaN, this method's emission peaks were 0.15 to 0.9 eV too low.", "At a charge of −2 and −4 at least one starting structure didn't settle, or rearranged the whole cell, and is left out. At a charge of −4 or above, the vacancy's holes can bond the anions around it in many ways. So further starting structures brought those anions together, or moved one towards the empty site. The most promising new structures, if any, were also relaxed in r²SCAN, and count where it finds them clearly lower. A still lower one isn't ruled out. At a charge of −6 the correction for the cell's size is 5.0 eV. It takes the charge as a point, and hasn't been tested here at so high a charge, so what rests on that state is less sure than usual.", "With the Fermi level at the conduction-band bottom, Sc on Te's site and a distant vacancy of Sc together cost 3.6 eV less, so there this vacancy may turn into such a pair. By this method a hole also traps itself in the perfect crystal, by 0.67 eV, so no more than the rest of its depth binds it to the defect.", "O₂ is taken as no richer than at 1000 K and 1 bar, and all else is at 0 K. With the Fermi level less than 1.31 eV below the conduction-band bottom its energy is below zero, so it would form until it had pushed the Fermi level back.", "The size correction reaches 5.0 eV, so the energy at a charge of −3, −4 and −6 is less sure. The charges +2, +1 and 0 are stable by 0.10 eV at most, which is within this method's error, so they may not all be stable. Its structure at a charge of +4, +3 and +2 isn't described here, and may differ by bonds that are broken or made. Only the nearest neighbours are listed, so longer bonds may be left out. HSE06 often makes so wide a gap too narrow, by a few tenths of an eV or, in the widest, by over 2 eV, so levels may lie further from one edge or both than is given, and one just inside the true gap may be missed. The edges' error also passes into the formation energies of charged states, and of those with a shallow or localised carrier."]}, "run_times": {"this_property": ["Our DFT code, HSE06 single point with band energies (19 atoms, 3×3×3 k-mesh, bands at 5 k-points): 76 s on 16 vCPUs (AMD EPYC).", "Our DFT code, r²SCAN single point with band energies (19 atoms, 100 k-points, bands at 4 k-points): 11 s on 4 vCPUs (AMD EPYC).", "Our DFT code, r²SCAN DFPT Γ-point phonons, permittivity and Born charges with their ground state (19 atoms, 54 k-points, further k-points of its own for the field's response): 33 s on 16 vCPUs (AMD EPYC).", "pydefect, finite-size charge corrections, 99 runs: 2 to 9 s each on 4 vCPUs, summing to 4.6 min.", "Its runs, timed or not, include those on the perfect crystal, and any on an element, but not those behind its hull of competing phases."]}}